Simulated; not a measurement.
{"film": "amorphous InGaZnO₄ of low density (5.53 g/cm³)", "defect": "one added H", "series": "Added H atoms in amorphous InGaZnO₄ of low density (5.53 g/cm³), from site to site", "method": "Plane-wave PAW DFT in our DFT code, at the one k-point (¼, ¼, ¼) and at the film's own fixed lattice. r²SCAN found the structures, with the middle of a smooth cutoff at 330 eV in the searches and then at 540 eV. HSE06, DD-PBE0 and HISS are single points at those structures, at 510 eV. DD-PBE0 has 1/ε∞ = 0.292 of exact exchange, by the film's calculated ε∞, and HISS is a double range-separated hybrid. An even number of electrons was relaxed without spin, and then tested for a lower magnetic state in r²SCAN, but in the hybrids only at saddles with a narrow gap. \"HSE06, relaxed\" is no single point, but has each structure converged again in HSE06. At each charge DFT relaxed starting structures about the site, and for a full shell that stayed there a learned potential proposed more. The lowest form at the site was taken, which needn't be the lowest in the cell. Where hops were searched, it then settled, step by step, into any lower minimum that it reaches with its electrons kept, either over less than 0.2 eV or, if that minimum is no hop away, by a way no higher than its lowest hop. Values are for the settled form unless they say otherwise. H was searched throughout one sphere, of radius 3.5 Å about an O, so its forms lie at different places. At +1 it's a hydroxyl. At −1 it was searched as H⁻ on metal, and separately as a hydroxyl beside two electrons that metals trap within 4.2 Å of the H, and a level takes the lower of those in each method unless it says otherwise. That second search mostly began by drawing two metals together as the O between them made way. It had no learned potential, hops or settling, so how fast its form arises is unknown, and charge 0 wasn't started from it. A hop moves an O or H by over 1.5 Å to another site, or changes what an H is bonded to. It keeps any trapped electrons at every minimum and saddle on its way, and in r²SCAN has a barrier back of at least 0.15 eV. Its barrier is r²SCAN's highest saddle over the start, with no zero-point energy or correction for images. Where it has several, those within 0.1 eV of that one were tested too, and some lower ones, as where its prefactor is large. Its rate adds the waiting time over any of them that lengthens the wait by a quarter or more in some method. An untested one may still be the slowest. A rate is along that one way, and counts no time in any minimum but the start. A hop's end may fall further. A single hop may be undone, so these aren't the activation energies of diffusion. Climbing-image nudged elastic bands (NEBs) ran towards the likeliest neighbouring minima. A saddle was sought at each hump, and any that converged was relaxed down both sides, until saddles, or NEBs with no hump, joined the two ends, or a few rounds had run. The lowest hops found are given, with each sort of end in turn. Rates are from harmonic transition-state theory with quantum modes and no thermal expansion, times Skodje and Truhlar's tunnelling factor for a parabolic barrier. A prefactor is one saddle's rate divided by exp(−barrier/kT), so it includes the zero-point energy, which the barrier leaves out. Every method's rate has r²SCAN's prefactor, in which any other mode within 15 cm⁻¹ of zero counts as 15. The modes are the whole cell's, at the lower cutoff. Structures and charges are r²SCAN's. In, Ga and Zn count as bonded to O within 2.65, 2.35 and 2.5 Å, and to H within 2.45, 2.2 and 2.25. A bond to O is broken or made if it passes that by 0.15 Å on both sides. Coordinates are in Å from the O, the vacant site, the H or the middle of two H.", "film's_making": "The film is modelled by 8 cubic, periodic and stoichiometric cells of 168 atoms, with no surface and no hydrogen of their own. A learned potential cooled each from a melt, at 10 K/ps from 1,900 to 700 K, in a swollen box that it then released, which left it less dense, with wider voids. r²SCAN relaxed the cells to zero pressure, though a cube keeps a shear stress of about 1 GPa, and aged them: it put a vacancy (neutral, and +2) or a proton at each O, or a hydride beside each metal atom, relaxed, undid that and relaxed again, and kept any form that was over 0.04 eV lower with no O–O or metal–metal bond. A wider search can still find lower ones. A sputtered or ALD film isn't made so, and its structure may differ.", "known_errors": "At 34 sites r²SCAN's search was repeated with twice the effort and another seed. Of their 50 lowest barriers, 37 stayed within 0.05 eV. The rest moved by a median of 24%, and three several-fold, mostly as the defect began in another form. At the full cutoff and with opposite finite differences, 12 hops' r²SCAN prefactors moved by 0.08 of a decade (root mean square; 20%), but the harmonic approximation itself wasn't tested. Converged again in cells eight times as large, in r²SCAN at the lower cutoff, 61 barriers moved by 0.10 eV (root mean square; 12% of their mean), and most where the defect rearranges the film widely. Nine more had saddles whose filled level lay over r²SCAN's conduction edge or within 0.3 eV of it, and at least four of those ionised. Even with their electrons kept at the defect, the nine fell by 25% on average (17% in HSE06 at those structures), and two by over 75%. At the same structures, 31 r²SCAN barriers differed in VASP by 0.05 eV (root mean square; 6%). Against the RPA at the same structures, 36 barriers of defects with H were on average 12% lower in r²SCAN, and 7 to 8% in HSE06 and DD-PBE0, while HISS's scattered by 12%. For 24 of bare vacancies, the root mean square difference was 5% in HSE06 and DD-PBE0, 10% in r²SCAN and 14% in HISS. ", "lab_check": "We found no measurement of single hops in a film, or of H⁻'s, so only H⁺'s long-range diffusion was tested. For H⁺ in crystalline In₂O₃, HSE06's diffusivity at 450 °C was 6 times the measured one, within our bar of 30 times, but its activation energy was 44% (0.21 eV) too high, which misses our bar of 25%. In amorphous InGaZnO₄, HSE06's diffusivity (a geometric mean of eight cells) was off from four measured ones by a factor of 12 (from the logarithms' root mean square), within the bar of 30, being about 12 times too low at 100 °C and 19 times too high at 400. Its activation energy was 54% (0.44 eV) over the slope through those four, which misses the bar of 25%, and the other methods' were 46 to 68% over. The search was widened after the first comparison, in which HSE06 had a factor of 14 and 61%. The four are from one study, by way of a later paper's figure, of films rich in H whose ratio we took to be 1:1:1, and don't lie on one line: deuterium's slope up to 200 °C is 0.89 eV, and H's from 300 °C is 1.29. In crystalline ZnO, where we set no bar as measured slopes disagree, HSE06's diffusivity at 300 °C was about 85 times two measured ones, which traps may lower. Models of films' anneals and transistors' drift that were built on like calculations have missed their tests against measurements.", "cell": {"atoms": "In24 Ga24 Zn24 O96", "side_Å": 13.14, "film's_density_g/cm³": 5.53}, "site": "cell 7, site 120, an O that was chosen at random, apart from its cell's others", "charges": [{"charge": "+1", "start": {"hydrogen_is": "a hydroxyl", "hydrogen": [{"nearest_O_Å": 0.974, "next_O_Å": 2.0, "between_those_O_Å": 2.66, "nearest_O's_metals": "Zn at 1.96 Å (5 O), Zn at 2.11 Å (5 O), In at 2.26 Å (5 O)", "Bader_charge_e": 0.6}]}, "search": "19 relaxations at neighbouring places, 38 NEBs and 45 saddles, after pooling with another search in this cell", "hops": [{"hop": "the proton moves to another O", "saddles_on_the_way": 2, "H_moves_Å": [1.72], "film's_change": {"furthest_move": "O by 0.77 Å", "move_over_0.5_Å": "1 O", "bonds_broken": "1 Ga–O and 1 Zn–O", "bonds_made": "2 In–O"}, "saddle": {"its_unstable_mode_moves_most": "H", "hydrogen": [{"nearest_O_Å": 0.983, "next_O_Å": 2.14, "between_those_O_Å": 2.81, "nearest_O's_metals": "Ga at 1.90 Å (4 O), Ga at 1.90 Å (4 O)", "Bader_charge_e": 0.64}], "atoms_within_3.5_Å_of_the_moving_H_xyz": "H 0.00 0.00 0.00; O -0.29 0.32 -0.88; O -0.58 0.90 1.85; O 1.42 -1.07 1.19; Zn 0.67 2.04 0.95; Ga -1.28 -1.01 -1.80; Ga 0.77 1.31 -2.11; O -2.06 -1.98 -0.50; In 0.28 -0.70 2.96; O 1.44 2.59 -0.96; Ga 1.69 -2.69 0.38; O 2.41 1.51 1.52; Zn -2.46 0.86 1.96; O -0.02 -1.66 -2.90; In 3.36 -0.25 0.65", "imaginary_wavenumber_cm⁻¹": 263}, "end": {"hydrogen_is": "a hydroxyl", "hydrogen": [{"nearest_O_Å": 0.987, "next_O_Å": 1.83, "between_those_O_Å": 2.82, "nearest_O's_metals": "Ga at 1.89 Å (4 O), In at 2.24 Å (6 O), In at 2.57 Å (6 O)", "Bader_charge_e": 0.61}]}, "end_over_the_start_eV": {"r²SCAN": 0.16, "HSE06": 0.21, "DD-PBE0": 0.22, "HISS": 0.21, "HSE06, relaxed": 0.2}, "barrier_eV": {"r²SCAN": 0.57, "HSE06": 0.59, "DD-PBE0": 0.59, "HISS": 0.55, "HSE06, relaxed": 0.58}, "barrier's_range_across_methods": {"eV": 0.04, "percent_of_their_mean": 8}, "repeats": [{"method": "Exact exchange with RPA correlation in our DFT code, on r²SCAN's orbitals, with a screening cutoff of 200 eV and at the same k-point and structures. The program warns of so coarse a mesh, but in one InGaZnO₄ cell a 2×2×2 one moved a level and two barriers by under 0.01 eV (about 1% of a barrier).", "barrier_eV": 0.65}], "zero-point_change_eV": -0.02, "other_saddles_that_slow_it": [{"over_r²SCAN's_highest_eV": {"r²SCAN": -0.05, "HSE06": -0.01, "DD-PBE0": 0.01, "HISS": 0.08}, "imaginary_wavenumber_cm⁻¹": 368, "zero-point_change_eV": -0.12, "prefactor_THz": {"100 °C": 530.0, "250 °C": 200.0, "400 °C": 120.0}}], "rates": {"100 °C": {"prefactor_THz": 21.0, "log10_of_the_rate_per_second": {"r²SCAN": 5.6, "HSE06": 5.4, "DD-PBE0": 5.3, "HISS": 5.8, "HSE06, relaxed": 5.5}, "range_in_decades": 0.5, "H's_rate_over_D's": 1.4}, "250 °C": {"prefactor_THz": 19.0, "log10_of_the_rate_per_second": {"r²SCAN": 7.7, "HSE06": 7.6, "DD-PBE0": 7.6, "HISS": 7.8, "HSE06, relaxed": 7.7}, "range_in_decades": 0.3, "H's_rate_over_D's": 1.3}, "400 °C": {"prefactor_THz": 19.0, "log10_of_the_rate_per_second": {"r²SCAN": 8.9, "HSE06": 8.8, "DD-PBE0": 8.8, "HISS": 9.0, "HSE06, relaxed": 8.9}, "range_in_decades": 0.2, "H's_rate_over_D's": 1.3}}, "notes": ["Its rates, and H's over D's (in r²SCAN), count the other saddle given too, while the barrier and the prefactor beside them are those of r²SCAN's highest alone. A height over it is from single points at both saddles, as the search left them, with spin tested only at a narrow gap. Relaxed HSE06 takes HSE06's."]}, {"hop": "the proton moves to another O", "saddles_on_the_way": 1, "H_moves_Å": [1.56], "film's_change": {"furthest_move": "O by 0.73 Å", "move_over_0.5_Å": "1 O and 1 In", "bonds_broken": "1 Ga–O", "bonds_made": "1 In–O"}, "saddle": {"its_unstable_mode_moves_most": "H", "hydrogen": [{"nearest_O_Å": 1.221, "next_O_Å": 1.25, "between_those_O_Å": 2.41, "nearest_O's_metals": "Zn at 1.92 Å (5 O), Zn at 2.00 Å (5 O), In at 2.21 Å (6 O)", "Bader_charge_e": 0.59}], "atoms_within_3.5_Å_of_the_moving_H_xyz": "H 0.00 0.00 0.00; O 0.28 1.19 -0.02; O -0.04 -1.13 0.54; In 1.69 0.16 1.32; Zn -1.56 1.72 0.14; O 2.68 -0.44 -0.43; O -0.93 -1.14 -2.34; In -1.89 -1.36 1.67; In -0.36 -2.69 -0.96; Zn 1.49 2.29 -1.18; O -2.35 0.71 1.70; O -2.78 0.93 -1.29; O 0.59 1.29 2.90; O 0.82 1.37 -2.81; Ga -2.62 -0.83 -1.70; O -2.52 -2.02 -0.30", "imaginary_wavenumber_cm⁻¹": 1089}, "end": {"hydrogen_is": "a hydroxyl", "hydrogen": [{"nearest_O_Å": 0.974, "next_O_Å": 2.2, "between_those_O_Å": 2.88, "nearest_O's_metals": "In at 2.29 Å (5 O), In at 2.32 Å (6 O), In at 2.33 Å (6 O)", "Bader_charge_e": 0.56}]}, "end_over_the_start_eV": {"r²SCAN": 0.24, "HSE06": 0.26, "DD-PBE0": 0.26, "HISS": 0.27, "HSE06, relaxed": 0.25}, "barrier_eV": {"r²SCAN": 0.64, "HSE06": 0.66, "DD-PBE0": 0.68, "HISS": 0.74, "HSE06, relaxed": 0.66}, "barrier's_range_across_methods": {"eV": 0.1, "percent_of_their_mean": 14}, "zero-point_change_eV": -0.12, "rates": {"100 °C": {"prefactor_THz": 360.0, "log10_of_the_rate_per_second": {"r²SCAN": 5.9, "HSE06": 5.7, "DD-PBE0": 5.4, "HISS": 4.5, "HSE06, relaxed": 5.7}, "range_in_decades": 1.3, "H's_rate_over_D's": 5.9}, "250 °C": {"prefactor_THz": 86.0, "log10_of_the_rate_per_second": {"r²SCAN": 7.7, "HSE06": 7.6, "DD-PBE0": 7.4, "HISS": 6.8, "HSE06, relaxed": 7.6}, "range_in_decades": 0.9, "H's_rate_over_D's": 3.3}, "400 °C": {"prefactor_THz": 43.0, "log10_of_the_rate_per_second": {"r²SCAN": 8.8, "HSE06": 8.7, "DD-PBE0": 8.5, "HISS": 8.1, "HSE06, relaxed": 8.7}, "range_in_decades": 0.7, "H's_rate_over_D's": 2.6}}}, {"hop": "the proton moves to another O", "saddles_on_the_way": 5, "H_moves_Å": [6.53], "film's_change": {"furthest_move": "Zn by 0.94 Å", "move_over_0.5_Å": "2 Zn, 1 In and 4 O", "bonds_broken": "1 In–O, 1 Ga–O and 3 Zn–O", "bonds_made": "3 In–O and 2 Zn–O"}, "saddle": {"its_unstable_mode_moves_most": "H", "hydrogen": [{"nearest_O_Å": 1.194, "next_O_Å": 1.32, "between_those_O_Å": 2.49, "nearest_O's_metals": "In at 2.06 Å (4 O), Ga at 2.07 Å (5 O), In at 2.55 Å (6 O)", "Bader_charge_e": 0.6}], "atoms_within_3.5_Å_of_the_moving_H_xyz": "H 0.00 0.00 0.00; O 0.14 -0.71 -0.95; O -0.04 0.53 1.20; In 0.29 -2.18 0.49; Ga 0.71 2.25 1.10; Zn -0.58 1.85 -1.73; Ga -1.37 -1.01 -2.32; O -2.02 0.68 -2.21; O -0.27 3.05 -0.20; O 1.49 -1.72 2.10; O 2.47 1.75 0.78; O 1.26 1.75 -2.36; O -1.59 -2.51 1.23; In 0.09 -0.07 3.25; In 1.75 -0.34 -2.89; O -2.69 -1.81 -1.14", "imaginary_wavenumber_cm⁻¹": 1080}, "end": {"hydrogen_is": "a hydroxyl", "hydrogen": [{"nearest_O_Å": 0.975, "next_O_Å": 2.31, "between_those_O_Å": 3.25, "nearest_O's_metals": "Ga at 1.93 Å (4 O), In at 2.27 Å (6 O)", "Bader_charge_e": 0.61}]}, "end_over_the_start_eV": {"r²SCAN": -0.24, "HSE06": -0.23, "DD-PBE0": -0.23, "HISS": -0.29, "HSE06, relaxed": -0.24}, "barrier_eV": {"r²SCAN": 1.14, "HSE06": 1.22, "DD-PBE0": 1.27, "HISS": 1.34, "HSE06, relaxed": 1.2}, "barrier's_range_across_methods": {"eV": 0.2, "percent_of_their_mean": 16}, "zero-point_change_eV": -0.15, "other_saddles_that_slow_it": [{"over_r²SCAN's_highest_eV": {"r²SCAN": -0.2, "HSE06": -0.21, "DD-PBE0": -0.24, "HISS": -0.33}, "imaginary_wavenumber_cm⁻¹": 96, "zero-point_change_eV": -0.01, "prefactor_THz": {"100 °C": 9.7, "250 °C": 9.8, "400 °C": 9.8}}, {"over_r²SCAN's_highest_eV": {"r²SCAN": -0.27, "HSE06": -0.27, "DD-PBE0": -0.3, "HISS": -0.36}, "imaginary_wavenumber_cm⁻¹": 88, "zero-point_change_eV": -0.02, "prefactor_THz": {"100 °C": 16.0, "250 °C": 16.0, "400 °C": 16.0}}], "rates": {"100 °C": {"prefactor_THz": 22000.0, "log10_of_the_rate_per_second": {"r²SCAN": 0.1, "HSE06": -0.8, "DD-PBE0": -1.1, "HISS": -1.9, "HSE06, relaxed": -0.6}, "range_in_decades": 2.0, "H's_rate_over_D's": 2.0}, "250 °C": {"prefactor_THz": 5100.0, "log10_of_the_rate_per_second": {"r²SCAN": 3.8, "HSE06": 3.1, "DD-PBE0": 2.9, "HISS": 2.6, "HSE06, relaxed": 3.3}, "range_in_decades": 1.2, "H's_rate_over_D's": 1.4}, "400 °C": {"prefactor_THz": 2500.0, "log10_of_the_rate_per_second": {"r²SCAN": 5.8, "HSE06": 5.3, "DD-PBE0": 5.2, "HISS": 5.0, "HSE06, relaxed": 5.4}, "range_in_decades": 0.8, "H's_rate_over_D's": 1.3}}, "notes": ["Its prefactor is unusually large, as the modes are much softer at the saddle. The harmonic rate may be too high.", "Its rates, and H's over D's (in r²SCAN), count the other saddles given too, while the barrier and the prefactor beside them are those of r²SCAN's highest alone. A height over it is from single points at both saddles, as the search left them, with spin tested only at a narrow gap. Relaxed HSE06 takes HSE06's."]}]}, {"charge": "−1", "start": {"hydrogen_is": "H on metal", "hydrogen": [{"nearest_O_Å": 2.828, "its_metals": "In at 1.86 Å (4 O), In at 2.34 Å (5 O)", "Bader_charge_e": -0.48}]}, "search": "22 relaxations at neighbouring places, 16 NEBs and 24 saddles", "ionising": "It can give electrons to the conduction band, as it becomes a hydroxyl. In r²SCAN the lowest such way found has its top 1.10 eV over the start. That is only an upper bound, and has no rate, since the band lies well over its true edge at this k-point.", "hops": [{"hop": "H moves among the metals", "saddles_on_the_way": 1, "H_moves_Å": [1.88], "film's_change": {"furthest_move": "In by 0.67 Å", "move_over_0.5_Å": "1 In and 1 O", "bonds_broken": "1 Ga–O", "bonds_made": "1 In–O and 1 Ga–O"}, "saddle": {"its_unstable_mode_moves_most": "H", "hydrogen": [{"nearest_O_Å": 2.438, "its_metals": "Ga at 2.06 Å (4 O), In at 2.11 Å (5 O)", "Bader_charge_e": -0.52}], "atoms_within_3.5_Å_of_the_moving_H_xyz": "H 0.00 0.00 0.00; Ga -0.16 -0.87 -1.86; In -0.69 1.85 -0.75; O 0.40 0.90 -2.23; O -2.21 0.15 -1.04; Ga -2.26 -1.27 0.19; O -1.05 -2.37 -0.74; O 1.67 -1.45 -2.00; O -2.21 -1.01 2.00; O -1.70 2.57 0.90; O 3.20 0.62 -0.11; O 0.95 3.17 0.12; O 2.15 -1.09 2.35; O -0.05 -2.78 1.91; Ga 2.87 -0.02 -1.80", "imaginary_wavenumber_cm⁻¹": 244}, "end": {"hydrogen_is": "H on metal", "hydrogen": [{"nearest_O_Å": 2.456, "its_metals": "Ga at 1.61 Å (3 O)", "Bader_charge_e": -0.44}]}, "end_over_the_start_eV": {"r²SCAN": 0.48, "HSE06": 0.49, "DD-PBE0": 0.5, "HISS": 0.53, "HSE06, relaxed": 0.5}, "barrier_eV": {"r²SCAN": 0.68, "HSE06": 0.72, "DD-PBE0": 0.74, "HISS": 0.85, "HSE06, relaxed": 0.73}, "barrier's_range_across_methods": {"eV": 0.17, "percent_of_their_mean": 23}, "repeats": [{"method": "Exact exchange with RPA correlation in our DFT code, on r²SCAN's orbitals, with a screening cutoff of 200 eV and at the same k-point and structures. The program warns of so coarse a mesh, but in one InGaZnO₄ cell a 2×2×2 one moved a level and two barriers by under 0.01 eV (about 1% of a barrier).", "barrier_eV": 0.73}], "zero-point_change_eV": -0.05, "rates": {"100 °C": {"prefactor_THz": 20.0, "log10_of_the_rate_per_second": {"r²SCAN": 4.2, "HSE06": 3.6, "DD-PBE0": 3.3, "HISS": 1.8, "HSE06, relaxed": 3.5}, "range_in_decades": 2.3, "H's_rate_over_D's": 1.3}, "250 °C": {"prefactor_THz": 15.0, "log10_of_the_rate_per_second": {"r²SCAN": 6.7, "HSE06": 6.3, "DD-PBE0": 6.0, "HISS": 5.0, "HSE06, relaxed": 6.2}, "range_in_decades": 1.7, "H's_rate_over_D's": 1.3}, "400 °C": {"prefactor_THz": 13.0, "log10_of_the_rate_per_second": {"r²SCAN": 8.1, "HSE06": 7.8, "DD-PBE0": 7.6, "HISS": 6.8, "HSE06, relaxed": 7.7}, "range_in_decades": 1.3, "H's_rate_over_D's": 1.2}}}, {"hop": "H moves among the metals", "saddles_on_the_way": 2, "H_moves_Å": [3.62], "film's_change": {"furthest_move": "O by 1.48 Å", "move_over_0.5_Å": "4 O, 1 Zn and 1 In", "bonds_broken": "2 Ga–O and 2 Zn–O", "bonds_made": "1 In–O, 3 Ga–O and 2 Zn–O"}, "saddle": {"its_unstable_mode_moves_most": "H", "hydrogen": [{"nearest_O_Å": 2.407, "its_metals": "Ga at 1.56 Å (3 O)", "Bader_charge_e": -0.4}], "atoms_within_3.5_Å_of_the_moving_H_xyz": "H 0.00 0.00 0.00; Ga -0.53 -1.45 -0.19; O -0.09 0.23 -2.39; O -0.03 2.52 0.14; O -0.88 -1.81 1.61; In 0.86 2.02 -1.67; O 0.52 -2.50 -1.36; In -2.04 2.04 0.33; O -2.92 0.18 0.45; Ga 1.44 -0.78 -2.88; O -2.06 -2.50 -0.82; O 1.56 -2.79 1.22; Zn 0.67 -1.99 2.73; In -2.56 -0.86 2.20", "imaginary_wavenumber_cm⁻¹": 53}, "end": {"hydrogen_is": "H on metal", "hydrogen": [{"nearest_O_Å": 2.318, "its_metals": "Ga at 1.58 Å (3 O), In at 2.07 Å (5 O)", "Bader_charge_e": -0.45}]}, "end_over_the_start_eV": {"r²SCAN": 0.65, "HSE06": 0.7, "DD-PBE0": 0.71, "HISS": 0.76, "HSE06, relaxed": 0.72}, "barrier_eV": {"r²SCAN": 0.97, "HSE06": 1.05, "DD-PBE0": 1.07, "HISS": 1.13, "HSE06, relaxed": 1.07}, "barrier's_range_across_methods": {"eV": 0.16, "percent_of_their_mean": 15}, "zero-point_change_eV": 0.02, "rates": {"100 °C": {"prefactor_THz": 0.82, "log10_of_the_rate_per_second": {"r²SCAN": -1.2, "HSE06": -2.2, "DD-PBE0": -2.5, "HISS": -3.3, "HSE06, relaxed": -2.5}, "range_in_decades": 2.1, "H's_rate_over_D's": 0.7}, "250 °C": {"prefactor_THz": 1.1, "log10_of_the_rate_per_second": {"r²SCAN": 2.7, "HSE06": 1.9, "DD-PBE0": 1.7, "HISS": 1.2, "HSE06, relaxed": 1.7}, "range_in_decades": 1.5, "H's_rate_over_D's": 0.8}, "400 °C": {"prefactor_THz": 1.2, "log10_of_the_rate_per_second": {"r²SCAN": 4.8, "HSE06": 4.2, "DD-PBE0": 4.1, "HISS": 3.7, "HSE06, relaxed": 4.1}, "range_in_decades": 1.2, "H's_rate_over_D's": 0.9}}}]}], "note_on_the_runs": "A run of rough relaxations has up to four, with the time of all and the steps of the longest.", "run_times": ["rough r²SCAN relaxations of a search, in our DFT code, 12 runs (169 atoms): 153 to 622 s each on 8 vCPUs (AMD EPYC).", "rough r²SCAN bands, with their saddles and descents, in our DFT code, 54 runs (169 atoms): 148 to 2,483 s each on 8 vCPUs (AMD EPYC).", "a rough r²SCAN saddle and its descents, in our DFT code, 2 runs (169 atoms): 553 to 689 s each on 4 vCPUs (AMD EPYC 9755).", "r²SCAN saddle search and single point, in our DFT code, 6 runs (169 atoms): 288 to 365 s each on 8 vCPUs (AMD EPYC, AMD EPYC 9755).", "single points in HSE06, DD-PBE0, HISS, with the search for lower states, in our DFT code, 2 runs (169 atoms): 40 to 59 s each on one H100.", "HSE06 saddle search and single point, in our DFT code (169 atoms): 31 s on one H100.", "r²SCAN relaxation and single point, in our DFT code, 5 runs (169 atoms): 221 to 306 s each on 8 vCPUs (AMD EPYC).", "single points in HSE06, DD-PBE0, HISS, with the search for lower states, in our DFT code, 8 runs (169 atoms): 41 to 67 s each on one H200.", "HSE06 relaxation and single point, in our DFT code, 5 runs (169 atoms): 23 to 35 s each on one H200.", "the whole cell's rough r²SCAN force constants, by finite differences, in our DFT code, 6 runs (169 atoms): 168 to 230 s each on one H200.", "the whole cell's rough r²SCAN force constants, by finite differences, in our DFT code, 4 runs (169 atoms): 181 to 195 s each on one H100.", "HSE06 saddle search and single point, in our DFT code, 4 runs (169 atoms): 33 to 37 s each on one H200.", "single point with r²SCAN, then the RPA, in our DFT code, 3 runs (169 atoms): 95 to 98 s each on one H200.", "single point with r²SCAN, then the RPA, in our DFT code (169 atoms): 289 s on one H100.", "single points in r²SCAN, HSE06, DD-PBE0, HISS, with the search for lower states, in our DFT code, 5 runs (169 atoms): 52 to 62 s each on one H100."]}